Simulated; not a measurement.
{"formula": "Rb3CuBr5", "space_group": "I422", "property": "magnetic ordering temperature, exchange couplings and magnons", "method": {"name": "r²SCAN+U+rVV10 (U = 3 eV on Cu) fit to collinear orders' energies, with a classical Monte Carlo", "program": "The DFT code and UppASD 6.0.2", "known_error": "Our tests had too few crystals with such spins to give its error."}, "notes": ["These values belong to the calculated collinear order, which may well not be the real one, and another order would have others.", "The couplings are from the energies of collinear orders, with the relaxed crystal held. 11 runs were made, in cells of up to 36 atoms. The k-meshes have 16 to 32 points.", "The Curie–Weiss temperature is much rougher than an ordering temperature, and can have the wrong sign where couplings compete.", "With the same couplings, quantum spins S would have mean-field and Curie–Weiss temperatures (S + 1)/S times as large as these classical ones.", "With a U the couplings and magnons may still be too strong. Classical spins order too low, which can hide that in the temperature.", "The remaining notes are on the crystal's structure and ground state.", "In our tests on five chlorides and bromides, the gap in r²SCAN with a U was up to 1.5 eV too narrow.", "r²SCAN+U+rVV10 can choose the wrong magnetic order, or give one to a crystal that really has none.", "With a U, an order of the d orbitals can distort a crystal far more than it really does."], "caution": "Some of these results are doubtful; see the notes after them.", "structure": {"cell": {"a": 8.967, "c": 15.125}, "sites": [["Rb", "2a", 0, 0, 0], ["Rb", "2b", 0, 0, 0.5], ["Rb", "8j", 0.1587, 0.6587, 0.25], ["Cu", "4c", 0, 0.5, 0], ["Br", "4e", 0, 0, 0.2706], ["Br", "16k", 0.1277, 0.3391, 0.0994]], "relaxed_in": "r²SCAN+U+rVV10 (U = 3 eV on Cu)", "starting_structure": "a calculated one from the Alexandria database"}, "values": {"curie_temperature_K": null}, "ground_state": {"method": "r²SCAN+U+rVV10", "program": "dft", "energy_above_hull_meV_per_atom": 9, "magnetic_order": "ferromagnetic", "kind_of_order_is_decided_in_this_method": false}, "notes_on_the_results": {"notes": ["The fit is too poor for any of the figures below to be given as a value. Such a misfit comes from couplings of more than two spins, from orbitals that are filled differently in different orders, or from longer couplings than could be fitted.", "They are fitted to E = −Σ J e·e over pairs of unit vectors, so a positive J favours parallel spins. There are 4 couplings, out to 9.0 Å, which take in those of longer bonds. Of the couplings, 3 are too small to tell from none, and taken as none. The fit misses the energies by 0.08 meV per spin, where those energies span 0.56 meV per spin. The spins are Cu 1.0 μB, by the orders' net moments.", "The chief couplings in meV, each with the first atom's number of such neighbours: Cu–Cu +0.11 (4 at 6.34 Å).", "All of one atom's couplings add up to: Cu +0.44 meV.", "In the model this order is stable against every small turn, so no spiral, canting or other order lies lower.", "In a classical Monte Carlo (UppASD) it orders at 0.71 K, against 1.7 K in mean field. In one direction its order has next to no stiffness, since its layers or chains are hardly coupled or since couplings cancel, and a lone layer or chain of such spins never quite orders. So the Monte Carlo's figure is only an estimate: the temperature at which the order spreads across the finite sample that was simulated, or across one of its layers. Whether and where the real crystal orders would depend on its anisotropy and on quantum fluctuations, which are left out. The Curie–Weiss temperature is +1.7 K for these classical spins.", "Magnons, by UppASD's linear spin-wave theory without anisotropy: their band is 1.7 meV wide, and some spins twist almost freely, at least in one direction, so no stiffness is given for the long waves.", "The remaining notes are on the crystal's structure and ground state.", "The crystal's relaxation began in space group I4/mcm with 18 atoms in the primitive cell, and didn't keep that symmetry.", "The magnetic order is undecided, since the lowest states are too close to rank with confidence."]}, "run_times": {"this_property": ["r²SCAN+U+rVV10 single point, 10 runs (spin-polarised): from 10 s (18 atoms, 32 k-points) to 37 s (36 atoms, 16 k-points) on 16 vCPUs, summing to 4.2 min.", "r²SCAN+U+rVV10 single point (18 atoms, 32 k-points, spin-polarised): 53 s on 4 vCPUs (Intel Xeon).", "UppASD, classical Heisenberg Monte Carlo temperature scan with the model's ground state and spin waves (2 spins and 4 couplings per cell, supercells of some thousands of spins): 28 s on 16 vCPUs (AMD EPYC).", "Together these used 78 vCPU-minutes."]}}